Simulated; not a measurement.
{"title": "On bare rutile SnO₂(110), SiBr₄ converts the oxide: one Sn atom leaves with Br ligands, and the rest of the reagent stays", "sort": "conversion", "process": "A model of a step in thermal atomic layer etching. Materials and reagents are varied systematically, so this pair needn't be a known or workable etch.", "surface": "bare rutile SnO₂(110). The reacting atom is one of the top Sn atoms, chosen for its low coordination. It starts with 5 O as neighbours.", "notation": "Each energy is that of its equation's right side less the left, so it's negative where energy is released. What isn't in square brackets is a gas.", "series": [{"series": "On oxides, SiBr₄ converts the oxide: a metal atom leaves with Br ligands, and the rest of the reagent stays", "what_changes": "the surface", "here": "bare rutile SnO₂(110)"}, {"series": "On the (110) face of a rutile dioxide, SiBr₄ converts the oxide: a metal atom leaves with Br ligands, and the rest of the reagent stays", "what_changes": "the compound", "here": "SnO₂"}], "method": {"slab": "The slab was cut from the bulk crystal, with 4 trilayers, of which the lowest 2 are held. Its back is bare and relaxed. For this record DFT relaxed all but the 72 held atoms of the slab's 144 (Sn₄₈O₉₆), in a periodic cell of 11.71 by 11.71 Å at 70° (1.29 nm²) that is 32.5 Å high.", "dft": "Plane-wave PAW DFT in our DFT code, with a cutoff of 570 eV (around which the plane waves fade out), the Γ point alone, Gaussian smearing of 0.02 eV and a dipole correction. Each gas is one molecule in a box, at the same cutoff. Structures were converged on r²SCAN+rVV10's own forces, to 0.03 eV/Å unless a doubt says otherwise, by our optimiser, in which a learned potential only chooses the next point. Each energy is then a single point with a search for lower electronic states, magnetic ones included. The values in HSE06-D3(BJ), rev-vdW-DF2, RPBE and ωB97M-V are such single points on r²SCAN+rVV10's structures, and not those methods' own minima or saddles. RPBE has no dispersion term, so can put a state that dispersion binds, as it does a large adsorbed molecule, far too high.", "search": "Each changed surface was searched with the potential PET-MAD-S 1.6, learned from r²SCAN without spin, with D3(BJ) added, in 432 relaxations from random starts, short hot dynamics, ligands placed anew and hops of anions. Only forms in which every ligand is whole and bonded to some metal atom or the new centre, and no other metal atom has moved by over 1.6 Å, were counted. Those counts include a deeper search, from new starts and with more moves of anions, for the surface with 1 Si in place of its Sn atom. Molecules' shapes and spins were searched with the learned potential OrbMol-v2. DFT relaxed the lowest one or few of each, and its own lowest is given. A lower form may exist."}, "known_errors": ["This sort of step hasn't been checked against measurements on surfaces.", "A search with twice the effort and another seed led DFT to a form of one of the changed surfaces over 0.1 eV lower in 11 of 46 repeated cases (by up to 1.33 eV). Those repeats were made without any deeper search. On halides, slabs with 1.5 to 2.1 times the atoms changed 12 cases' energies by 0.076 eV on average (2.1% of their mean size), and by at most 0.22. VASP, on the same structures and where it found the same total moments, changed 26 cases' energies by 0.035 eV on average (1.3% of their mean size), and by at most 0.18. A finer k-mesh changed 24 cases' energies by 0.007 eV on average (0.2% of their mean size), and by at most 0.08.", "With two or more ligands on the atom, one search alone can miss a far lower form. ", "Molecules and crystals passed our check of the changes between like cases, against measured or tabulated enthalpies, which include the vibrations that these energies lack. r²SCAN+rVV10's mean errors, with their shares of the enthalpies' mean size, were 0.17 eV (5%) for 19 sublimations of halides, 0.10 eV (9%) for 13 gaseous dimers and adducts, 0.31 eV (33%) for 9 gas reactions that each exchange two to four F for Cl (half of it from InF₃ alone) and 0.33 eV (35%) for 4 reactions that form gaseous acetylacetonates. In the first two groups its values mostly lie above the enthalpies. On r²SCAN+rVV10's structures the four shares were 4, 8, 50 and 52% in HSE06-D3(BJ); 11, 10, 39 and 46% in rev-vdW-DF2; 43, 42, 41 and 53% in RPBE; 4, 5, 35 and 24% in ωB97M-V.", "Energies are electronic ones, extrapolated to no smearing, with no zero-point, thermal or entropy terms and no spin–orbit coupling. They hold for this slab and coverage, and the slab's size wasn't varied for this case.", "These are differences between minima. No barrier was calculated, nor any decomposition of the ligands, and each gas is the one written molecule, though some would condense or form larger ones.", "A conversion counts from the free reagent and the bare surface, so it includes the binding of all that stays. The merely adsorbed reagent may lie far lower, so a negative value doesn't show that the oxide is etched."], "doubts": ["Binding on this face changes with the number of layers. On the bare slab, split water is bound about 0.1 eV (6%) more weakly than with five or six."], "values": [{"quantity": "energy of the conversion", "definition": "[the starting surface] + SiBr₄ → [the surface with 1 Si in place of its Sn atom] + SnBr₄", "eV": {"r²SCAN+rVV10": -1.31, "HSE06-D3(BJ)": -1.22, "rev-vdW-DF2": -1.75, "RPBE": -1.92, "ωB97M-V": -1.31}, "agreement": "The 4 methods with dispersion agree on the sign, and span 0.53 eV, or 40% of r²SCAN+rVV10's value. RPBE, without dispersion, has the same sign as r²SCAN+rVV10."}], "states": {"about": "All of these are r²SCAN+rVV10's, unless a key names another method. An atom's number is its place in the cell, and a bonded neighbour is any atom within about 1.3 times the sum of the covalent radii. A slab's gap and edges are those of the whole thin slab at its k-points, surface states and underside included, so they aren't the material's own. Where a molecule has no bound empty level, its LUMO is a state of its box. The dipole is the whole cell's, and is positive where its positive end is on top. Numbers differ from state to state. Positions are those of the reacting atom, its ligands and their bonded neighbours, or of the atoms around a vacancy, with the vacuum along +z.", "each": [{"state": "the starting surface", "formula": "Sn₄₈O₉₆", "bonded_neighbours_Å": {"Sn116": "O104 1.98, O127 2.05, O128 2.05, O134 2.05, O133 2.05"}, "bonds_that_tie_it_to_the_surface_Å": {"Sn116": [1.98, 2.05, 2.05, 2.05, 2.05]}, "bader_charges_e": {"Sn116": 2.53}, "gap_eV": {"r²SCAN+rVV10": 1.44, "HSE06-D3(BJ)": 2.43}, "band_edges_from_the_vacuum_eV": {"r²SCAN+rVV10": {"highest_filled": -7.84, "lowest_empty": -6.4}, "HSE06-D3(BJ)": {"highest_filled": -8.65, "lowest_empty": -6.22}}, "dipole_e_Å": -0.02, "positions_Å": "O104 12.41 4.58 15.33; Sn116 12.40 4.58 17.31; O127 10.38 4.69 17.60; O128 13.00 6.52 17.60; O133 11.81 2.64 17.60; O134 14.43 4.48 17.60"}, {"state": "SiBr₄", "formula": "SiBr₄", "bonded_neighbours_Å": {"Si1": "Br4 2.19, Br3 2.19, Br5 2.19, Br2 2.19"}, "bader_charges_e": {"Si1": 2.72, "Br5": -0.68}}, {"state": "the surface with 1 Si in place of its Sn atom", "formula": "Sn₄₇SiO₉₆", "bonded_neighbours_Å": {"Si144": "O104 1.68, O127 1.81, O126 1.81, O132 1.81, O133 1.81"}, "bonds_that_tie_it_to_the_surface_Å": {"Si144": [1.68, 1.81, 1.81, 1.81, 1.81]}, "bader_charges_e": {"Si144": 3.28}, "gap_eV": {"r²SCAN+rVV10": 1.27, "HSE06-D3(BJ)": 2.27}, "band_edges_from_the_vacuum_eV": {"r²SCAN+rVV10": {"highest_filled": -7.77, "lowest_empty": -6.5}, "HSE06-D3(BJ)": {"highest_filled": -8.59, "lowest_empty": -6.32}}, "dipole_e_Å": -0.08, "positions_Å": "O104 12.40 4.58 15.43; O126 10.64 4.77 17.46; O127 12.83 6.30 17.46; O132 11.98 2.86 17.46; O133 14.17 4.39 17.46; Si144 12.40 4.58 17.11"}, {"state": "SnBr₄", "formula": "SnBr₄", "bonded_neighbours_Å": {"Sn1": "Br5 2.45, Br4 2.45, Br3 2.45, Br2 2.45"}, "bader_charges_e": {"Sn1": 1.76, "Br2": -0.44, "Br3": -0.44, "Br4": -0.44, "Br5": -0.44}, "homo_lumo_gap_eV": {"r²SCAN+rVV10": 3.82, "HSE06-D3(BJ)": 4.65}, "positions_Å": "Sn1 7.73 7.30 7.61; Br2 6.03 6.30 6.16; Br3 7.34 9.72 7.78; Br4 7.61 6.29 9.84; Br5 9.95 6.91 6.66"}]}, "run_times": ["r²SCAN+rVV10 relaxation in our DFT code, with the learned potential PET-MAD choosing the steps, 2 runs (144 atoms): 53 to 77 s each on 16 vCPUs (AMD EPYC).", "r²SCAN+rVV10 single point in our DFT code, with a search for lower electronic states, 2 runs (144 atoms): 75 to 297 s each on 16 vCPUs (AMD EPYC, Intel Xeon).", "search for low forms with the learned potential PET-MAD and D3(BJ), 4 runs (144 to 147 atoms): 1,792 to 4,289 s each on 16 vCPUs (AMD EPYC, Intel Xeon).", "search for low forms with the learned potential PET-MAD and D3(BJ) (144 atoms): 1,638 s on 32 vCPUs (Intel Xeon).", "rev-vdW-DF2 single point in our DFT code, with a search for lower electronic states, 2 runs (144 atoms): 55 to 144 s each on 16 vCPUs (AMD EPYC, Intel Xeon).", "RPBE single point in our DFT code, with a search for lower electronic states, 2 runs (144 atoms): 53 to 75 s each on 16 vCPUs (AMD EPYC, Intel Xeon).", "HSE06-D3(BJ) single point in our DFT code, with a search for lower electronic states (144 atoms): 14 s on one H200.", "ωB97M-V single point in our DFT code, with a search for lower electronic states (144 atoms): 31 s on one H200.", "search for a molecule's low forms with the learned potential OrbMol-v2, 2 runs (5 atoms): 10 to 16 s each on 8 vCPUs (AMD EPYC).", "r²SCAN+rVV10 relaxation of a molecule in our DFT code, with the learned potential OrbMol-v2 choosing the steps, 2 runs (5 atoms): 16 to 49 s each on 16 vCPUs (AMD EPYC, Intel Xeon).", "r²SCAN+rVV10 single point of a molecule in our DFT code, with a search for lower electronic states, 2 runs (5 atoms): 37 to 135 s each on 8 vCPUs (AMD EPYC, Intel Xeon).", "rev-vdW-DF2 single point of a molecule in our DFT code, with a search for lower electronic states, 2 runs (5 atoms): 20 to 81 s each on 8 vCPUs (AMD EPYC, Intel Xeon).", "RPBE single point of a molecule in our DFT code, with a search for lower electronic states, 2 runs (5 atoms): 10 to 37 s each on 8 vCPUs (AMD EPYC, Intel Xeon).", "HSE06-D3(BJ) single point of a molecule in our DFT code, with a search for lower electronic states (5 atoms): 11 s on one H200.", "ωB97M-V single point of a molecule in our DFT code, with a search for lower electronic states (5 atoms): 17 s on one H100.", "HSE06-D3(BJ) single point in our DFT code, with a search for lower electronic states (144 atoms): 402 s on 16 vCPUs (AMD EPYC).", "ωB97M-V single point in our DFT code, with a search for lower electronic states (144 atoms): 2,540 s on 16 vCPUs (Intel Xeon).", "HSE06-D3(BJ) single point of a molecule in our DFT code, with a search for lower electronic states (5 atoms): 28 s on 16 vCPUs (Intel Xeon 6975P-C).", "ωB97M-V single point of a molecule in our DFT code, with a search for lower electronic states (5 atoms): 186 s on 16 vCPUs (Intel Xeon)."]}